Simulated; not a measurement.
{"formula": "KRa2IO6", "space_group": "Fm-3m", "property": "spin–orbit splittings at the band edges", "method": {"name": "r²SCAN with spin–orbit coupling", "program": "dft", "known_error": "In our tests on 11 semiconductors with no atom heavier than tellurium, r²SCAN's split-off energies were typically 5% under the measured ones (in Carrier and Wei, arXiv:cond-mat/0403409), while its gaps are usually too narrow, and its spin splittings have had only one test against measurement (Sakano et al., arXiv:1205.3005)."}, "notes": ["The bands, and so the gap, were made self-consistent with spin–orbit coupling, with no atom moved.", "The crystal has an inversion, which with time reversal keeps every level twofold, so no band's spins are split.", "The remaining notes are on the crystal's structure and ground state.", "Nearly all the compounds of Ra from which the hull is built are copies of like elements' compounds, so a missing competing phase is likelier than usual.", "The gap in r²SCAN is typically 20 to 30% too narrow, by our tests."], "structure": {"cell": {"a": 8.745}, "sites": [["K", "4a", 0, 0, 0], ["Ra", "8c", 0.25, 0.25, 0.25], ["I", "4b", 0.5, 0.5, 0.5], ["O", "24e", 0.2845, 0, 0]], "relaxed_in": "r²SCAN", "starting_structure": "a guess, made by putting other elements into another crystal's structure, with its cell estimated from like compounds, by learned potentials and a fit to DFT's volumes"}, "values": {"r²SCAN_gap_without_the_coupling_eV": 3.61, "r²SCAN_gap_with_the_coupling_eV": 3.61, "valence_top_at": "Γ", "conduction_bottom_at": "Γ", "valence_split_off_energy_eV": 0.018, "valence_spin_splitting_meV": 0, "valence_spin_splitting_coefficient_α_eV_Å": 0, "conduction_spin_splitting_meV": 0, "conduction_spin_splitting_coefficient_α_eV_Å": 0}, "ground_state": {"method": "r²SCAN", "program": "dft", "energy_above_hull_meV_per_atom": 0, "magnetic_order": "none"}, "notes_on_the_results": {"notes": ["Without the coupling, the valence edge at Γ is a threefold level. With it, the edge there is fourfold, counting spins, and a twofold level lies 18 meV lower, which is the split-off energy.", "Without the coupling, the conduction edge isn't a threefold level that lies clear of the other bands, so it gets no split-off energy."]}, "run_times": {"this_property": ["r²SCAN+SOC single point with band energies (10 atoms, 4×4×4 k-mesh, with a search for the band edges over many further k-points): 34 s on 16 vCPUs (Intel Xeon)."]}}